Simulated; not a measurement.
{"formula": "NaZnF3", "space_group": "Pnma", "property": "phonon spectrum", "method": {"name": "harmonic phonons by finite displacements in r²SCAN", "program": "The DFT code for the forces and phonopy 4.13 for the interpolation, with our own scripts for the force constants and sums", "known_error": "In our tests of r²SCAN on insulators without moments, the highest optical frequency at Γ, without any longitudinal shift, was typically 1.3% from the measured one (91 crystals) and the entropy at 298 K 1.2% (62), with nine in ten within about 6 and 4%, but one soft polar mode was 30% too low."}, "notes": ["The force constants are from frozen waves at 8 distinct wavevectors, on a superlattice that is at least 10 Å across.", "The LO–TO splitting is from Born charges and ε∞ found by perturbation theory with r²SCAN.", "The sums over the modes are given whether or not the crystal survives to each temperature, and leave out anharmonicity and thermal expansion.", "An instability between the calculated wavevectors could be missed, as could a weak one to a uniform strain.", "The Debye temperature is that of a Debye spectrum with the same mean frequency, and can lie far from the usual one, which rests on the sound waves.", "The dispersion's lines are in the reciprocal axes of the conventional cell, and run from Γ up to the wave that doubles the primitive cell. A point with * is interpolated, which is least sure for the lowest branches, and can make a real mode imaginary. At ζ = 0 the longitudinal modes have their shift for that direction.", "Wavevectors q are in the reciprocal axes of the conventional cell.", "The remaining notes are on the crystal's structure and ground state.", "The gap of a halide in r²SCAN is typically 25 to 35% too narrow, by our tests."], "values": {"has_imaginary_modes": false, "highest_frequency_cm-1": 509, "optical_frequencies_at_gamma_cm-1": [73, 75, 105, 116, 118, 121, 126, 128, 128, 140, 140, 147, 149, 154, 159, 162, 170, 173, 182, 184, 188, 192, 204, 206, 206, 209, 214, 216, 228, 236, 236, 237, 259, 261, 269, 271, 276, 278, 280, 281, 283, 284, 290, 300, 304, 307, 308, 348, 398, 399, 411, 414, 415, 425, 450, 483, 509], "frequencies_at_zone_boundary_cm-1": {"q = (0, 1/2, 0)": [53, 53, 61, 61, 94, 94, 110, 110, 113, 113, 137, 137, 145, 145, 155, 155, 166, 166, 169, 169, 182, 182, 184, 184, 188, 188, 196, 196, 225, 225, 225, 225, 250, 250, 252, 252, 259, 259, 274, 274, 281, 281, 287, 287, 296, 296, 299, 299, 334, 334, 344, 344, 407, 407, 420, 420, 477, 477, 502, 502], "q = (1/2, 0, 1/2)": [65, 65, 80, 80, 111, 111, 115, 115, 117, 117, 122, 122, 124, 124, 154, 154, 155, 155, 159, 159, 167, 167, 169, 169, 176, 176, 203, 203, 233, 233, 236, 236, 240, 240, 247, 247, 264, 264, 281, 281, 283, 283, 296, 296, 301, 301, 309, 309, 347, 347, 397, 397, 411, 411, 412, 412, 456, 456, 480, 480], "q = (0, 0, 1/2)": [71, 71, 81, 81, 95, 95, 106, 106, 107, 107, 114, 114, 147, 147, 150, 150, 154, 154, 156, 156, 180, 180, 192, 192, 196, 196, 216, 216, 224, 224, 229, 229, 240, 240, 240, 240, 259, 259, 269, 269, 272, 272, 278, 278, 323, 323, 326, 326, 345, 345, 355, 355, 369, 369, 407, 407, 492, 492, 498, 498], "q = (1/2, 0, 0)": [74, 74, 80, 80, 96, 96, 107, 107, 112, 112, 134, 134, 141, 141, 144, 144, 151, 151, 158, 158, 182, 182, 189, 189, 199, 199, 220, 220, 225, 225, 233, 233, 240, 240, 240, 240, 258, 258, 264, 264, 280, 280, 289, 289, 316, 316, 327, 327, 329, 329, 362, 362, 375, 375, 406, 406, 493, 493, 497, 497], "q = (1/2, 1/2, 0)": [75, 75, 75, 75, 98, 98, 98, 98, 122, 122, 122, 122, 145, 145, 145, 145, 166, 166, 166, 166, 186, 186, 186, 186, 212, 212, 212, 212, 230, 230, 230, 230, 243, 243, 243, 243, 257, 257, 257, 257, 277, 277, 277, 277, 317, 317, 317, 317, 363, 363, 363, 363, 369, 369, 369, 369, 502, 502, 502, 502], "q = (0, 1/2, 1/2)": [81, 81, 83, 83, 83, 83, 95, 95, 119, 119, 121, 121, 138, 138, 149, 149, 160, 160, 164, 164, 180, 180, 186, 186, 208, 208, 210, 210, 220, 220, 240, 240, 242, 242, 244, 244, 260, 260, 261, 261, 269, 269, 272, 272, 323, 323, 332, 332, 357, 357, 358, 358, 365, 365, 375, 375, 501, 501, 501, 501], "q = (1/2, 1/2, 1/2)": [91, 91, 91, 91, 103, 103, 103, 103, 115, 115, 115, 115, 131, 131, 131, 131, 153, 153, 153, 153, 171, 171, 171, 171, 206, 206, 206, 206, 237, 237, 237, 237, 247, 247, 247, 247, 264, 264, 264, 264, 284, 284, 284, 284, 330, 330, 330, 330, 343, 343, 343, 343, 407, 407, 407, 407, 480, 480, 480, 480]}, "dispersion_cm-1": {"(ζ, 0, 0)": {"ζ = 0": [0, 0, 0, 73, 75, 105, 116, 121, 125, 126, 128, 128, 140, 140, 147, 149, 154, 159, 168, 170, 175, 182, 184, 187, 192, 204, 206, 206, 209, 214, 215, 228, 236, 237, 259, 261, 269, 271, 276, 278, 280, 281, 283, 284, 290, 300, 304, 304, 308, 312, 355, 398, 399, 414, 415, 425, 450, 483, 503, 509], "ζ = 1/4*": [43, 44, 84, 84, 95, 101, 102, 105, 115, 120, 123, 126, 133, 142, 148, 148, 149, 157, 163, 171, 178, 182, 183, 187, 197, 198, 214, 217, 218, 223, 226, 230, 232, 239, 250, 258, 258, 261, 263, 278, 280, 282, 288, 296, 299, 304, 314, 314, 318, 323, 350, 369, 397, 405, 410, 412, 474, 486, 500, 506], "ζ = 1/2": [74, 74, 80, 80, 96, 96, 107, 107, 112, 112, 134, 134, 141, 141, 144, 144, 151, 151, 158, 158, 182, 182, 189, 189, 199, 199, 220, 220, 225, 225, 233, 233, 240, 240, 240, 240, 258, 258, 264, 264, 280, 280, 289, 289, 316, 316, 327, 327, 329, 329, 362, 362, 375, 375, 406, 406, 493, 493, 497, 497]}, "(0, ζ, 0)": {"ζ = 0": [0, 0, 0, 73, 93, 105, 116, 118, 121, 126, 128, 140, 140, 146, 147, 149, 154, 159, 162, 170, 173, 184, 187, 192, 202, 204, 206, 206, 209, 215, 228, 229, 236, 236, 237, 259, 261, 271, 276, 278, 280, 281, 283, 284, 290, 300, 304, 307, 308, 327, 348, 398, 402, 411, 415, 425, 450, 483, 495, 509], "ζ = 1/4*": [28, 32, 59, 69, 83, 99, 100, 115, 124, 132, 133, 139, 140, 144, 150, 151, 156, 164, 167, 169, 176, 180, 184, 188, 192, 200, 202, 205, 212, 221, 230, 231, 240, 240, 242, 257, 259, 272, 273, 273, 276, 284, 288, 288, 294, 301, 302, 306, 308, 329, 342, 381, 404, 410, 416, 423, 459, 490, 491, 508], "ζ = 1/2": [53, 53, 61, 61, 94, 94, 110, 110, 113, 113, 137, 137, 145, 145, 155, 155, 166, 166, 169, 169, 182, 182, 184, 184, 188, 188, 196, 196, 225, 225, 225, 225, 250, 250, 252, 252, 259, 259, 274, 274, 281, 281, 287, 287, 296, 296, 299, 299, 334, 334, 344, 344, 407, 407, 420, 420, 477, 477, 502, 502]}, "(0, 0, ζ)": {"ζ = 0": [0, 0, 0, 73, 75, 105, 116, 118, 121, 126, 128, 128, 140, 140, 147, 149, 159, 162, 167, 170, 173, 182, 187, 192, 194, 204, 206, 209, 214, 215, 218, 228, 236, 236, 237, 259, 261, 269, 271, 276, 278, 280, 283, 284, 290, 300, 304, 307, 308, 348, 356, 398, 399, 411, 414, 415, 450, 483, 501, 509], "ζ = 1/4*": [38, 45, 76, 85, 85, 102, 104, 110, 113, 117, 120, 128, 135, 138, 140, 150, 152, 153, 169, 170, 172, 189, 191, 196, 196, 196, 213, 214, 215, 224, 227, 233, 233, 239, 240, 247, 256, 257, 266, 270, 279, 282, 284, 292, 294, 297, 312, 327, 330, 343, 354, 373, 388, 400, 403, 412, 478, 485, 498, 507], "ζ = 1/2": [71, 71, 81, 81, 95, 95, 106, 106, 107, 107, 114, 114, 147, 147, 150, 150, 154, 154, 156, 156, 180, 180, 192, 192, 196, 196, 216, 216, 224, 224, 229, 229, 240, 240, 240, 240, 259, 259, 269, 269, 272, 272, 278, 278, 323, 323, 326, 326, 345, 345, 355, 355, 369, 369, 407, 407, 492, 492, 498, 498]}}, "density_of_states": {"bin_width_cm-1": 40, "percent_of_modes": [0, 4, 13, 14, 12, 13, 14, 9, 7, 5, 3, 1, 6]}, "mean_frequency_cm-1": 237, "mean_frequency_by_element_cm-1": {"Na": 184, "Zn": 197, "F": 268}, "debye_temperature_of_the_mean_frequency_K": 454, "widest_gap_cm-1": 25, "branch_groups": [{"branches": 56, "range_cm-1": [0, 425], "kinetic_energy_percent": {"F": 58, "Na": 21, "Zn": 21}}, {"branches": 4, "range_cm-1": [450, 509], "kinetic_energy_percent": {"F": 91}}], "zero_point_energy_meV_per_atom": 44.0, "vibrational_free_energy_meV_per_atom": {"50 K": 44, "100 K": 42, "200 K": 28, "298 K": 6, "600 K": -105, "1000 K": -309}, "vibrational_entropy_J_per_K_mol_atoms": {"50 K": 1.8, "100 K": 7.1, "200 K": 18.0, "298 K": 26.3, "600 K": 42.6, "1000 K": 55.1}, "isochoric_heat_capacity_J_per_K_mol_atoms": {"50 K": 4.2, "100 K": 11.7, "200 K": 19.3, "298 K": 22.0, "600 K": 24.1, "1000 K": 24.7}, "isochoric_specific_heat_at_298_K_J_per_g_K": 0.758, "mean_on_site_force_constant_N_per_m": {"Na": 52, "Zn": 186, "F": 96}, "rms_displacement_along_one_axis_at_298_K_Å": {"Na": 0.128, "Zn": 0.085, "F": 0.115}, "rms_displacement_along_one_axis_at_0_K_Å": {"Na": 0.069, "Zn": 0.042, "F": 0.066}, "rms_displacement_by_axis_at_298_K_Å": {"Na": {"a": 0.115, "b": 0.143, "c": 0.123}, "Zn": {"a": 0.083, "b": 0.085, "c": 0.087}, "F": {"a": 0.113, "b": 0.119, "c": 0.114}}}, "structure": {"cell": {"a": 5.584, "b": 7.719, "c": 5.364}, "sites": [["Na", "4c", 0.0613, 0.25, 0.4821], ["Zn", "4a", 0, 0, 0], ["F", "4c", 0.4606, 0.25, 0.6087], ["F", "8d", 0.1997, 0.5568, 0.6954]], "relaxed_in": "r²SCAN", "starting_structure": "a measured one from the Crystallography Open Database"}, "ground_state": {"method": "r²SCAN", "program": "dft", "energy_above_hull_meV_per_atom": 0, "magnetic_order": "none"}, "notes_on_the_results": {"notes": ["The optical frequencies at Γ are without the shift of the longitudinal modes, which takes none above the highest.", "The zone's boundary is listed only where a wave doubles the cell. The softest mode there has 45% of its kinetic energy on Zn, 40% on F and 15% on Na, and moves the atoms mostly along c."]}, "run_times": {"this_property": ["r²SCAN single point, 21 runs (20 atoms, 64 k-points): 14 to 28 s each on 4 vCPUs (AMD EPYC), summing to 8.2 min.", "r²SCAN single point, 60 runs (40 atoms, 32 k-points): 12 to 27 s each on 16 vCPUs (AMD EPYC), summing to 16 min.", "r²SCAN DFPT permittivity and Born charges with their ground state (20 atoms, 36 k-points, further k-points of its own for the field's response): 25 s on 16 vCPUs (AMD EPYC).", "phonopy, phonon spectrum and thermal properties from given force constants (20 atoms): 5 s on 4 vCPUs (AMD EPYC).", "phonopy, phonon density of states from given force constants (20 atoms): 3 s on 4 vCPUs (AMD EPYC).", "phonopy, phonon dispersion from given force constants (20 atoms): 2 s on 4 vCPUs (AMD EPYC).", "Together these used 5.1 vCPU-hours."]}}